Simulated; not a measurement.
{"formula": "La5ScZn4", "space_group": "P4/mmm", "property": "a calculation that gave no result", "of": {"calculation": "a search for hops in a learned potential", "settings": {"ion": "La", "by": "vacancy"}}, "method": {"name": "a search for hops in a learned potential, for the crystal as relaxed in r²SCAN", "program": "UPET 0.3.1, and the DFT code"}, "notes": ["The remaining notes are on the crystal's structure and ground state.", "r²SCAN can give a metal moments that are too large, or that the real one lacks, and can choose the wrong order."], "caution": "The crystal's structure or ground state is in some doubt; see the notes after the results.", "structure": {"cell": {"a": 3.764, "c": 19.372}, "sites": [["La", "1a", 0, 0, 0], ["La", "2g", 0, 0, 0.1932], ["La", "2g", 0, 0, 0.3828], ["Sc", "1d", 0.5, 0.5, 0.5], ["Zn", "2h", 0.5, 0.5, 0.0961], ["Zn", "2h", 0.5, 0.5, 0.292]], "relaxed_in": "r²SCAN", "starting_structure": "a calculated one from the Alexandria database"}, "ground_state": {"method": "r²SCAN", "program": "dft", "energy_above_hull_meV_per_atom": 50, "magnetic_order": "ferromagnetic", "kind_of_order_is_decided_in_this_method": false}, "notes_on_the_results": {"notes": ["No barrier is given for La by vacancies, since the lowest path that was found between La's own sites needs a hop of 3.76 Å, while Zn's lie 3.19 Å from them, so that a cycle of jumps through those, which isn't tried, may be lower. So DFT had no sound path to calculate. The search ran in the learned potential PET-OMat, in a supercell of 90 atoms that repeats every 11.3 Å, with the crystal's lattice held. The vacancy and its saddles were then relaxed again in a cell of 180 atoms (16.0 Å), whose energies are given. The vacancy is lowest at La2. It is 0.08 eV higher at La3 and 0.08 eV higher at La1. Energies are counted from the vacancy's lowest form. The vacancy's lowest hops are one from La2 to La2, of 3.76 Å along a, with its saddle at 0.40 eV (0.72 in the smaller cell); one from La3 to La3, of 3.76 Å along a, at 0.51 eV; one from La2 to La3, of 3.67 Å along c, at 0.55 eV; one from La2 to La1, of 3.74 Å along c, at 0.72 eV; one from La1 to La1, of 3.76 Å along a, at 0.81 eV. Of 12 candidate hops, 6 were followed to a saddle. As the potential relaxes them, without DFT, the hops that it followed to a saddle cross the crystal in the ab plane at 0.40 eV, which fails a check and may be far off. That figure doesn't count as a value. Every barrier, place, length and energy here, but the perfect crystal's, comes from structures that the learned potential relaxed and DFT didn't. Within one search, any second potential only recalculates the energies, with no atom moved, and its figures aren't given here.", "The remaining notes are on the crystal's structure and ground state.", "The magnetic order is undecided, since the lowest states are too close to rank with confidence."]}, "run_times": {"this_calculation": ["The learned potential PET-OMat, relaxations and nudged elastic bands for a vacancy's hops, then single points of the smaller cell in MACE-MPA-0 (89 atoms, at least 6 paths, minima and saddles relaxed again with 179 atoms): 3.2 min on 16 vCPUs (AMD EPYC)."]}}